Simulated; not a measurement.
{"formula": "SrNiPd2Ga4", "space_group": "R-3m", "property": "relaxed structure and formation energy", "method": {"name": "r²SCAN", "program": "dft", "known_error": "On alloys and other crystals with few anions or none in our tests, it missed measured formation enthalpies by 0.05 eV per atom and volumes by 1.5% on average. Its competing phases and elements may have used any of our builds. Put on one zero, their energies agreed within 0.13 meV per atom in nine of ten, but about one magnetic run in fifty ended in another state."}, "notes": ["A learned potential took the relaxation's first steps, and DFT finished it. No distortion of lower symmetry was looked for, except any that an order of spins or orbitals brings, so the crystal may be unstable against one.", "The hull is built from a list of measured and predicted phases of these elements, in the same method. Most of those were relaxed by a learned potential and then loosely by DFT, which in a few left the potential's cell as it was.", "In our tests the cohesive energies of 22 transition metals missed by 0.4 eV per atom on average, and a compound carries its elements' errors in proportion.", "The states at the Fermi level are averaged over about 0.1 eV.", "A label such as Ga1 counts that element's sites, in the structure's order.", "Our list of phases has no other structure of this formula, so none was compared."], "structure": {"cell": {"a": 4.219, "c": 27.864}, "sites": [["Sr", "3a", 0, 0, 0], ["Ni", "3b", 0, 0, 0.5], ["Pd", "6c", 0, 0, 0.2304], ["Ga", "6c", 0, 0, 0.1369], ["Ga", "6c", 0, 0, 0.4096]], "relaxed_in": "r²SCAN", "before_relaxation": {"source": "a calculated one from the Alexandria database", "space_group": "R-3m", "cell": {"a": 4.272, "c": 27.95}, "sites": [["Sr", "3a", 0, 0, 0], ["Ni", "3b", 0, 0, 0.5], ["Pd", "6c", 0, 0, 0.2314], ["Ga", "6c", 0, 0, 0.1367], ["Ga", "6c", 0, 0, 0.4082]]}}, "values": {"formation_energy_eV_per_atom": -0.553, "energy_above_hull_meV_per_atom": 90, "cohesive_energy_eV_per_atom": 3.8, "band_gap_eV": 0.0, "states_at_fermi_level_per_eV_per_atom": 0.34, "unenhanced_sommerfeld_coefficient_mJ_per_K2_per_mol_of_atoms": 0.8, "density_g_per_cm3": 7.4, "volume_Å3_per_atom": 17.9, "magnetic_order": "none", "dimensions_of_bonding": 3, "is_polar": false, "nearest_neighbours_Å": {"Ni–Ga": 2.52, "Pd–Ga": 2.55, "Sr–Ga": 3.23}, "neighbours": {"Sr": "6 Ga at 3.23 Å [octahedron, angles 81 to 99°]", "Ni": "8 Ga (2 at 2.52 and 6 at 2.57 Å) and 6 Pd at 3.02 Å", "Pd": "7 Ga (3 at 2.55 and 4 at 2.61 Å) and 3 Ni at 3.02 Å", "Ga1": "3 Ni at 2.57 Å, 4 Pd at 2.61 Å and 6 Ga (3 at 2.95 and 3 at 2.96 Å)", "Ga2": "1 Ni at 2.52 Å, 3 Pd at 2.55 Å, 3 Ga at 2.96 Å and 3 Sr at 3.23 Å"}, "shortest_distances_of_other_pairs_Å": {"Sr–Pd": 3.76}, "lowest_mixture_of_other_formulas": [{"formula": "SrPd3Ga2", "space_group": "P6/mmm", "share_of_atoms": 0.375, "formation_energy_eV_per_atom": -0.812, "structure_is_from": "OQMD"}, {"formula": "Ni2Ga3", "space_group": "P-3m1", "share_of_atoms": 0.312, "formation_energy_eV_per_atom": -0.426, "structure_is_from": "the Materials Project"}, {"formula": "SrPdGa3", "space_group": "Cmcm", "share_of_atoms": 0.312, "formation_energy_eV_per_atom": -0.659, "structure_is_from": "the Materials Project"}], "energy_above_that_mixture_meV_per_atom": 90}, "notes_on_the_results": {"notes": ["The formation energy is relative to fcc Sr (ferromagnetic in r²SCAN, unlike the real metal; the moments lower that metal by about 8 meV per Sr atom), ferromagnetic fcc Ni, fcc Pd (ferromagnetic in r²SCAN, unlike the real metal; the moments lower that metal by about 10 meV per Pd atom) and α-Ga.", "No lower state came from starting with parallel or opposed spins."]}, "run_times": {"relaxation_and_ground_state": ["The learned potential PET-OMat, first guess at the structure, which DFT may not use (8 atoms): 10 s on 4 vCPUs (AMD EPYC).", "r²SCAN single point, 7 runs (8 atoms): from 9 s (338 k-points, spin-polarised, light settings) to 17 s (722 k-points) on 4 vCPUs (AMD EPYC), summing to 84 s.", "r²SCAN single point, 3 runs (16 atoms, spin-polarised, light settings): from 14 s (169 k-points) to 30 s (196 k-points) on 16 vCPUs (AMD EPYC), summing to 65 s.", "r²SCAN relaxation, 2 runs (8 atoms): 7 s (338 k-points, 5 steps) and 13 s (722 k-points, 4 steps) on 16 vCPUs (AMD EPYC).", "r²SCAN single point with band energies (8 atoms, 392 k-points, bands at 180 k-points): 10 s on 16 vCPUs (AMD EPYC).", "Together these used 32 vCPU-minutes."]}}